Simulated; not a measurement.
{"formula": "BaPt2Ge2", "space_group": "Cmcm", "property": "Bader charges", "method": {"name": "r²SCAN, with Bader's analysis of the density", "program": "our DFT code", "known_error": "In our tests on over 100 crystals, our DFT code's and VASP's mean charges of an element differed by 0.01 e in the median, and by about 0.3 e at most, in perchlorates, where our DFT code's match a calculation with all the electrons."}, "notes": ["A Bader charge is not an oxidation state: in a salt it's usually smaller, and in an alloy it also counts how the atoms share the space.", "Our own script averages the atoms' charges, and gives any maximum of the density on a bond between two like atoms of a non-metal or metalloid to those atoms.", "Electrons between the atoms, as in an electride, count as an atom's unless the density has a maximum there.", "The values leave out spin–orbit coupling."], "values": {"mean_charges_e": {"Ba": 1.37, "Pt": -0.87, "Ge": 0.18}, "mean_basin_volumes_Å3": {"Ba": 27.5, "Pt": 23.6, "Ge": 20.5}}, "structure": {"cell": {"a": 7.088, "b": 5.69, "c": 11.48}, "sites": [["Ba", "4c", 0, 0.2156, 0.25], ["Pt", "8e", 0.2089, 0, 0], ["Ge", "8f", 0, 0.3061, 0.5845]], "relaxed_in": "r²SCAN", "starting_structure": "a calculated one, made by putting other elements into a structure from the Materials Project or the Crystallography Open Database and relaxing it with the learned potential PET-OMat"}, "ground_state": {"method": "r²SCAN", "program": "our DFT code", "energy_above_hull_meV_per_atom": 20, "magnetic_order": "none"}, "notes_on_the_results": {"notes": ["The remaining notes are on the crystal's structure and ground state.", "The crystal lies 20 meV per atom above another structure of this formula, one from OQMD in space group C2/c."]}, "run_times": {"this_property": ["Our DFT code, r²SCAN single point with Bader charges (10 atoms, 432 k-points): 44 s on 4 vCPUs (AMD EPYC)."]}}